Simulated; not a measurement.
{"formula": "AgMn3(BO3)4", "space_group": "R32", "property": "Bader charges", "method": {"name": "r²SCAN+U (U = 1.7 eV on Mn), with Bader's analysis of the density", "program": "our DFT code", "known_error": "In our tests on over 100 crystals, our DFT code's and VASP's mean charges of an element differed by 0.01 e in the median, and by about 0.3 e at most, in perchlorates, where our DFT code's match a calculation with all the electrons."}, "notes": ["A Bader charge is not an oxidation state: in a salt it's usually smaller, and in an alloy it also counts how the atoms share the space.", "Our own script averages the atoms' charges, and gives any maximum of the density on a bond between two like atoms of a non-metal or metalloid to those atoms.", "Electrons between the atoms, as in an electride, count as an atom's unless the density has a maximum there.", "The remaining notes are on the crystal's structure and ground state.", "r²SCAN+U can choose the wrong magnetic order, or give one to a crystal that really has none."], "caution": "The crystal's structure or ground state is in some doubt; see the notes after the results.", "structure": {"cell": {"a": 9.43, "c": 7.482}, "sites": [["Ag", "3a", 0, 0, 0], ["Mn", "9d", 0.5501, 0, 0], ["B", "3b", 0, 0, 0.5], ["B", "9e", 0.4447, 0, 0.5], ["O", "9e", 0.5924, 0, 0.5], ["O", "9e", 0.8541, 0, 0.5], ["O", "18f", 0.0281, 0.2162, 0.1979]], "relaxed_in": "r²SCAN+U (U = 1.7 eV on Mn)", "starting_structure": "a calculated one from the Alexandria database"}, "values": {"mean_charges_e": {"Ag": 0.83, "Mn": 2.02, "B": 2.42, "O": -1.38}, "mean_basin_volumes_Å3": {"Ag": 16.1, "Mn": 7.2, "B": 1.5, "O": 12.4}}, "ground_state": {"method": "r²SCAN+U", "program": "our DFT code", "energy_above_hull_meV_per_atom": 54, "magnetic_order": "ferromagnetic"}, "notes_on_the_results": {"notes": ["The remaining notes are on the crystal's structure and ground state.", "The gap depends on the magnetic order: on the k-points of the final runs in r²SCAN+U, an order with opposed spins at +16.0 meV per Mn has a gap of about 0.8 eV, where the given order has none.", "The crystal comes out as a metal with its U, which suits insulators: a U favours moments, and an order of charges or orbitals that would open a gap can be missed."]}, "run_times": {"this_property": ["Our DFT code, r²SCAN+U single point with Bader charges (20 atoms, 540 k-points, spin-polarised): 58 s on 16 vCPUs (AMD EPYC)."]}}